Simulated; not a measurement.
{"formula": "Sc2Ge", "space_group": "P4/nmm", "property": "a calculation that gave no result", "of": {"calculation": "magnetocrystalline anisotropy", "settings": {"functional": "r2SCAN", "self-consistent": false}}, "method": {"name": "magnetocrystalline anisotropy, for the crystal as relaxed in r²SCAN", "program": "dft"}, "caution": "The crystal's structure or ground state is in some doubt; see the notes after the results.", "structure": {"origin_choice": 2, "cell": {"a": 4.074, "c": 7.458}, "sites": [["Sc", "2a", 0.75, 0.25, 0], ["Sc", "2c", 0.25, 0.25, 0.352], ["Ge", "2c", 0.25, 0.25, 0.7267]], "relaxed_in": "r²SCAN", "starting_structure": "a calculated one from the Alexandria database"}, "ground_state": {"method": "r²SCAN", "program": "dft", "energy_above_hull_meV_per_atom": 57, "magnetic_order": "ferromagnetic", "kind_of_order_is_decided_in_this_method": false}, "notes_on_the_results": {"notes": ["The anisotropy is not settled, since the spins' response to spin–orbit coupling could not be solved.", "The remaining notes are on the crystal's structure and ground state.", "The magnetic order is undecided, since the lowest states are too close to rank with confidence. DFT often gives a metal weak moments that the real one lacks, so this one's may not be real."]}, "run_times": {"this_calculation": ["r²SCAN single point with force-theorem magnetic anisotropy, stopped by an error (6 atoms, 405 k-points, spin-polarised): 15 s on 16 vCPUs (AMD EPYC)."]}}